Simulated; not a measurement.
{"material": "amorphous Zn₇₄In₁₃W₁₃ oxide", "family": "amorphous oxide semiconductors", "design": {"base": "Zn", "second": "W", "second_percent": 13, "third": "In", "third_percent": 13, "fourth": null, "fourth_percent": 0}, "nominal_atomic_percent": {"In": 5.59, "O": 56.99, "W": 5.59, "Zn": 31.83}, "method": "One cell of this glass, which learned potentials quenched from the melt and DFT then relaxed. One cell's values scatter about the glass's. Springs kept the hot anions from pairing. So fast a quench leaves more disorder than a real glass has, and the composition may really crystallise or unmix. VASP then calculated the cells in r²SCAN+rVV10 at one k-point, without spin. A cell counts as relaxed if no force is over 0.15 eV/Å. A learned potential proposes how the ions follow a strain or a field, and directions in which it slides are pinned. That can leave one cell's modulus a fifth too high. The moduli are Voigt's averages, an upper bound. Neighbours are counted within 1.32 times the cation's usual distance to its three nearest anions, and their means are over the cations. The mean bond length averages each kind of bond's median. The formation energy is from the elements' crystals and molecules, whose runs had their own cutoff and k-meshes, with no correction. The electrons' responses are plain r²SCAN's. ε∞ is from our DFT code, by perturbation theory on a 3×3×3 mesh, with the cells as VASP had relaxed them. The ions' part of κ is VASP's, with Born charges from a finite field at one k-point. The spectrum is VASP's, of independent electrons on a 3×3×3 mesh, with the empty bands raised by HSE06's shift. Tauc's line is fitted where α is 30,000 to 200,000 per cm, and no gap is given where it ends well below the cells' lowest transitions. The index is at 633 nm, from our DFT code's ε∞, with that spectrum's dispersion.", "check_against_measurements": {"summary": "Against measurements on dense films and bulk glasses of oxides and oxynitrides, this method's mean error, and its root-mean-square error in a change, were: density 1% low and 5% (45 cases); Young's modulus 18% low and 21% (29 cases); index 1% high and 3% (34 cases); dielectric constant κ 3% low and 37% (76 cases); Tauc gap 13% low and 23% (31 cases, and 1 with no value). Over amorphous materials of all sorts, they were 1% high and 2% for 50 bond lengths, and 1% high and 13% for 53 coordination numbers. No formation energy or thermal conductivity was compared. Those cases had ε∞ from VASP's finite field at one k-point, so the index and κ with our DFT code's ε∞ haven't been compared with measurements.", "properties": {"density": {"bar": "met", "least_change_taken_as_resolved": "12%"}, "Young's modulus": {"bar": "missed, with an error in a change of 21% (23% among films), against a bar of 11% and 64% for predicting no change", "least_change_taken_as_resolved": "26%"}, "refractive index": {"bar": "missed, with an error in a change of 4.1% among films, against a bar of 3.5% and 19% for predicting no change", "least_change_taken_as_resolved": "7%"}, "dielectric constant κ": {"bar": "missed, with an error in a change of 37% (45% among films), against a bar of 15% and 90% for predicting no change", "least_change_taken_as_resolved": "57%"}, "mean bond length": {"bar": "missed, with an error in a change of 2.7% among films, against a bar of 2% and 22% for predicting no change", "least_change_taken_as_resolved": "4%"}, "mean coordination number": {"bar": "missed, with an error in a change of 13% (15% among films), against a bar of 10% and 69% for predicting no change", "least_change_taken_as_resolved": "17%"}}}, "atoms_in_the_cell": {"In": 4, "O": 56, "W": 6, "Zn": 32}, "density_g_per_cm3": 5.958, "youngs_modulus_gpa": 78.622, "mean_coordination": 4.524, "mean_bond_length_angstrom": 1.99, "formation_energy_ev_per_atom": -1.744, "static_dielectric_constant": 12.543, "refractive_index": 2.047, "bulk_modulus_gpa": 81.179, "shear_modulus_gpa": 29.368, "electronic_dielectric_constant": 3.994, "hse06_gap_between_levels_at_gamma_ev": 3.254, "failures": [], "structure_from_the_learned_potential": {"cubic_cell_side_angstrom": 10.876, "positions_angstrom": {"In": [[3.97, 8.2, 6.267], [7.814, 4.762, 3.66], [9.977, 2.504, 4.227], [10.239, 9.674, 4.578]], "O": [[2.003, 10.211, 10.844], [0.746, 0.294, 8.379], [5.974, 10.847, 3.828], [7.866, 1.116, 10.727], [10.559, 1.863, 10.651], [3.115, 10.275, 2.975], [10.256, 9.203, 6.597], [4.313, 7.884, 2.269], [1.888, 7.541, 1.466], [4.679, 0.03, 0.801], [9.476, 6.359, 7.837], [7.616, 5.453, 5.688], [5.059, 9.927, 6.844], [2.695, 2.109, 0.382], [6.326, 0.997, 8.339], [6.879, 3.412, 10.804], [1.699, 5.26, 3.405], [1.215, 3.135, 8.612], [7.498, 10.771, 6.2], [1.29, 4.361, 0.932], [5.354, 2.527, 6.057], [2.541, 8.539, 7.61], [0.492, 8.01, 9.447], [8.499, 10.041, 8.633], [9.394, 2.022, 7.981], [8.423, 9.068, 3.798], [0.931, 3.147, 5.359], [0.653, 6.039, 6.097], [6.035, 2.231, 2.155], [2.107, 5.728, 9.127], [6.052, 9.318, 9.44], [8.694, 3.704, 1.799], [5.602, 7.773, 4.924], [0.25, 2.096, 2.512], [7.86, 2.81, 4.704], [3.169, 4.771, 5.838], [9.952, 6.949, 1.314], [7.118, 3.847, 8.182], [4.175, 3.761, 8.853], [9.911, 9.873, 0.892], [0.753, 9.024, 3.232], [4.834, 6.642, 7.521], [4.211, 4.812, 0.557], [10.155, 0.722, 5.229], [5.535, 4.792, 3.624], [7.392, 6.355, 2.346], [8.542, 1.108, 2.358], [9.663, 4.929, 10.179], [3.671, 0.785, 8.933], [3.6, 2.61, 3.181], [9.906, 4.683, 4.335], [4.151, 7.806, 10.386], [2.776, 7.853, 4.55], [7.199, 9.181, 1.132], [7.185, 8.328, 7.176], [6.905, 6.126, 10.004]], "W": [[2.537, 8.61, 2.968], [3.268, 0.529, 10.637], [6.524, 10.103, 7.878], [0.081, 1.839, 8.894], [1.474, 4.814, 5.12], [7.565, 2.313, 1.238]], "Zn": [[4.414, 3.583, 4.757], [7.411, 10.423, 2.597], [7.052, 3.64, 6.329], [8.333, 5.878, 0.567], [10.47, 0.625, 1.552], [5.645, 7.343, 9.2], [0.837, 9.243, 7.867], [0.149, 6.04, 9.131], [2.523, 7.688, 9.334], [4.714, 2.175, 7.893], [0.203, 8.458, 0.407], [6.809, 9.29, 4.982], [9.545, 5.643, 6.041], [2.611, 4.114, 10.251], [6.635, 1.3, 5.077], [0.626, 5.959, 1.872], [1.949, 2.94, 2.203], [9.045, 8.234, 7.811], [9.32, 0.195, 6.927], [8.249, 5.23, 8.807], [4.761, 3.85, 2.075], [10.406, 3.695, 0.614], [7.628, 2.242, 9.081], [5.324, 8.985, 0.64], [3.604, 6.567, 0.883], [8.361, 10.044, 10.596], [8.551, 8.008, 2.154], [4.5, 0.832, 2.883], [5.615, 4.575, 9.897], [6.433, 6.7, 6.393], [3.461, 5.231, 7.785], [5.62, 6.764, 3.247]]}}, "structure_relaxed_by_dft": {"cubic_cell_side_angstrom": 10.824, "positions_angstrom": {"In": [[3.952, 8.14, 6.223], [7.782, 4.764, 3.645], [9.948, 2.523, 4.225], [10.212, 9.623, 4.534]], "O": [[1.953, 10.109, 0.02], [0.755, 0.302, 8.324], [5.933, 10.752, 3.834], [7.857, 1.119, 10.686], [10.517, 1.821, 10.585], [3.06, 10.223, 3.015], [10.204, 9.156, 6.544], [4.285, 7.856, 2.248], [1.885, 7.489, 1.426], [4.649, 0.011, 0.807], [9.437, 6.323, 7.816], [7.61, 5.418, 5.674], [5.035, 9.878, 6.795], [2.671, 2.078, 0.398], [6.278, 0.999, 8.336], [6.761, 3.37, 10.791], [1.712, 5.18, 3.34], [1.239, 3.149, 8.584], [7.477, 10.762, 6.184], [1.29, 4.358, 0.878], [5.331, 2.503, 6.021], [2.558, 8.542, 7.578], [0.451, 7.988, 9.381], [8.476, 10.009, 8.598], [9.35, 2.055, 7.896], [8.388, 9.017, 3.791], [0.89, 3.192, 5.412], [0.664, 6.136, 6.008], [5.972, 2.171, 2.188], [2.085, 5.719, 9.081], [6.043, 9.247, 9.38], [8.606, 3.712, 1.806], [5.572, 7.709, 4.899], [0.21, 2.181, 2.452], [7.851, 2.804, 4.687], [3.152, 4.794, 5.789], [9.907, 6.915, 1.25], [7.048, 3.822, 8.168], [4.127, 3.725, 8.795], [9.855, 9.814, 0.952], [0.719, 8.88, 3.196], [4.822, 6.597, 7.494], [4.189, 4.763, 0.547], [10.162, 0.725, 5.172], [5.53, 4.762, 3.6], [7.368, 6.353, 2.337], [8.493, 1.111, 2.377], [9.609, 4.832, 10.138], [3.629, 0.742, 8.896], [3.561, 2.599, 3.194], [9.903, 4.722, 4.276], [4.116, 7.777, 10.338], [2.76, 7.743, 4.52], [7.169, 9.124, 1.12], [7.185, 8.312, 7.083], [6.877, 6.091, 9.962]], "W": [[2.526, 8.538, 2.946], [3.224, 0.489, 10.603], [6.498, 10.071, 7.828], [0.085, 1.854, 8.828], [1.453, 4.845, 5.08], [7.5, 2.299, 1.257]], "Zn": [[4.399, 3.588, 4.747], [7.369, 10.361, 2.592], [7.039, 3.601, 6.316], [8.291, 5.844, 0.565], [10.404, 0.652, 1.536], [5.613, 7.303, 9.169], [0.832, 9.198, 7.803], [0.128, 5.999, 9.151], [2.49, 7.666, 9.291], [4.667, 2.139, 7.846], [0.268, 8.48, 0.402], [6.804, 9.213, 4.998], [9.53, 5.697, 5.989], [2.58, 4.059, 10.168], [6.61, 1.297, 5.021], [0.617, 5.934, 1.828], [1.95, 2.985, 2.19], [9.025, 8.201, 7.805], [9.301, 0.205, 6.874], [8.216, 5.185, 8.761], [4.739, 3.809, 2.063], [10.353, 3.628, 0.689], [7.614, 2.219, 9.048], [5.307, 8.92, 0.642], [3.57, 6.507, 0.852], [8.331, 9.991, 10.551], [8.564, 7.988, 2.134], [4.452, 0.81, 2.916], [5.576, 4.543, 9.821], [6.419, 6.651, 6.372], [3.425, 5.211, 7.745], [5.596, 6.737, 3.209]]}}, "run_times": ["r²SCAN response to a field in our DFT code, 4 runs (97 to 103 atoms): 28 to 36 s each on one H100."]}